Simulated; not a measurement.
{"formula": "Fe3NiAs4", "space_group": "Pm", "property": "plasma frequency and Fermi velocity", "method": {"name": "r²SCAN", "program": "The DFT code and BoltzTraP2 26.3.1", "known_error": "In our tests on 28 metals, its plasma frequencies missed the measured ones by 13% in the median and were mostly too high, most of all in the magnets Fe and FeSn, at 1.7 and 2.6 times the measured."}, "notes": ["BoltzTraP2 interpolated the bands from 1330 irreducible k-points. The sums over the Fermi surface are at 300 K, without spin–orbit coupling. The plasma frequency is Drude's, unscreened. All electrons are taken to have one mean free path λ, which isn't calculated. Correlations that make electrons heavier are left out.", "These are the figures of the magnetic order that is given, and can change much with that order.", "The remaining notes are on the crystal's structure and ground state.", "r²SCAN puts the magnetic metals Cr, Fe and Co too low in energy beside many of their compounds, so one that has been made can seem unstable, most of all where that element is among its competing phases.", "r²SCAN can give a metal moments that are too large, or that the real one lacks, and can choose the wrong order."], "values": {"plasma_frequency_eV": 2.14, "rms_fermi_velocity_1e5_m_per_s": 3.34, "resistivity_times_mean_free_path_1e-16_ohm_m2": 39.7, "lowest_plasma_frequency_eV": 1.82, "highest_plasma_frequency_eV": 2.37, "resistivity_times_mean_free_path_along_best_axis_1e-16_ohm_m2": 33.7, "resistivity_times_mean_free_path_along_worst_axis_1e-16_ohm_m2": 53.7, "spin_polarisation_of_current_percent": 64}, "structure": {"cell": {"a": 5.462, "b": 3.387, "c": 6.072, "beta": 89.84}, "sites": [["Fe", "1a", 0, 0, 0], ["Fe", "1a", 0.4963, 0, 0.0974], ["Fe", "1b", 0.4909, 0.5, 0.5041], ["Ni", "1b", -0.0087, 0.5, 0.5877], ["As", "1a", 0.1989, 0, 0.3749], ["As", "1a", 0.7019, 0, 0.7189], ["As", "1b", 0.2891, 0.5, 0.8703], ["As", "1b", 0.7864, 0.5, 0.2187]], "relaxed_in": "r²SCAN", "starting_structure": "a calculated one from the Materials Project"}, "ground_state": {"method": "r²SCAN", "program": "dft", "energy_above_hull_meV_per_atom": 32, "magnetic_order": "ferrimagnetic"}, "notes_on_the_results": {"notes": ["The plasma frequency is 2.37 eV at 11° from [10−1], 2.20 along b and 1.82 at 17° from [101], with a root mean square of 2.14.", "The resistivity times λ is 33.7 × 10⁻¹⁶ Ω m² at 13° from [10−1], 36.5 along b and 53.7 at 19° from [101], with a harmonic mean of 39.7.", "The mean plasma frequency is 1.94 eV for the majority spin and 0.91 eV for the minority spin, which add in squares. In these sums the two spins have 0.17 and 0.05 states per eV and atom, with root-mean-square velocities of 3.42 and 3.06 × 10⁵ m/s. With one relaxation time, the current's spin polarisation is 64%, in favour of the majority spin."]}, "run_times": {"this_property": ["r²SCAN single point with band energies, 6 runs (8 atoms, 770 k-points, spin-polarised): from 41 s (bands at 186 k-points) to 56 s (bands at 665 k-points) on 16 vCPUs (AMD EPYC), summing to 5.0 min.", "BoltzTraP2, band interpolation and Boltzmann transport, 3 runs (8 atoms, 8 bands): from 6 s (186 irreducible k-points) to 11 s (1,330 irreducible k-points) on 4 vCPUs (AMD EPYC), summing to 24 s.", "Together these used 82 vCPU-minutes."]}}